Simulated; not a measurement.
{"formula": "CeHg2Co3F12", "space_group": "C2/m", "property": "magnetic ordering temperature, exchange couplings and magnons", "method": {"name": "r²SCAN+U (U = 1 eV on Ce and 2.3 eV on Co) fit to collinear orders' energies, with a classical Monte Carlo", "program": "The DFT code and UppASD 6.0.2", "known_error": "On oxides and fluorides with a U it was mostly too low, and came within a quarter of the measured ordering temperature for 7 of 9 in our first test but only 1 of 11 in a second, where it gave 0.1 to 2 times the measured one, and it was far too high for a ferromagnetic iodide."}, "notes": ["These values belong to the calculated collinear order, which may well not be the real one, and another order would have others.", "The couplings are from the energies of collinear orders, with the relaxed crystal held. 21 runs were made, in cells of up to 36 atoms. The k-meshes have 32 to 60 points.", "The model leaves out anisotropy, which can hold a collinear order against a small gain.", "The Curie–Weiss temperature is much rougher than an ordering temperature, and can have the wrong sign where couplings compete.", "A coupling's neighbours are the number of such pairs that an atom of its first site has, on average.", "With the same couplings, quantum spins S would have mean-field and Curie–Weiss temperatures (S + 1)/S times as large as these classical ones.", "With a U the couplings and magnons may still be too strong. Classical spins order too low, which can hide that in the temperature.", "An element's sites are numbered as they come in the structure.", "The values leave out spin–orbit coupling.", "The remaining notes are on the crystal's structure and ground state.", "In our tests on five chlorides and bromides, the gap in r²SCAN with a U was up to 1.5 eV too narrow. We have tested no fluoride, whose gap may be several eV too narrow.", "r²SCAN+U can choose the wrong magnetic order, or give one to a crystal that really has none.", "With a U, an order of the d orbitals can distort a crystal far more than it really does."], "caution": "Some of these results are doubtful; see the notes after them.", "values": {"curie_temperature_K": null, "mean_field_temperature_K": null, "curie_weiss_temperature_K": -75, "model_keeps_the_order": false, "magnon_bandwidth_meV": null, "mean_spins_with_what_they_induce_μB": {"Co1": 3.0, "Co2": 3.0}, "chief_couplings": [{"pair": "Co2–Co2", "distance_Å": 3.86, "neighbours": 2, "spins": "opposed", "J_meV": -5.34}, {"pair": "Co2–Co2", "distance_Å": 6.72, "neighbours": 2, "spins": "opposed", "J_meV": -0.15}, {"pair": "Co2–Co2", "distance_Å": 7.75, "neighbours": 2, "spins": "parallel", "J_meV": 0.14}, {"pair": "Co1–Co2", "distance_Å": 3.88, "neighbours": 4, "spins": "half opposed", "J_meV": -4.7}, {"pair": "Co1–Co2", "distance_Å": 6.93, "neighbours": 4, "spins": "half opposed", "J_meV": 0.07}]}, "structure": {"cell": {"a": 13.444, "b": 7.726, "c": 8.018, "beta": 125.45}, "sites": [["Ce", "2a", 0, 0, 0], ["Hg", "4i", 0.3828, 0, 0.3624], ["Co", "2c", 0, 0, 0.5], ["Co", "4f", 0.25, 0.25, 0.5], ["F", "4i", 0.063, 0, 0.806], ["F", "4i", 0.3027, 0, 0.5571], ["F", "8j", 0.1159, 0.1898, 0.5321], ["F", "8j", 0.1489, 0.1821, 0.1929]], "relaxed_in": "r²SCAN+U (U = 1 eV on Ce and 2.3 eV on Co)", "starting_structure": "a calculated one from the Alexandria database"}, "ground_state": {"method": "r²SCAN+U", "program": "dft", "energy_above_hull_meV_per_atom": 159, "magnetic_order": "ferrimagnetic", "kind_of_order_is_decided_in_this_method": false}, "notes_on_the_results": {"notes": ["They are fitted to E = −Σ J e·e over pairs of unit vectors, so a positive J favours parallel spins. There are 11 couplings, out to 7.8 Å, which take in those of longer bonds. Of the couplings, 6 are too small to tell from none, and taken as none. The fit misses the energies by 0.09 meV per spin, where those energies span 14 meV per spin.", "All of one atom's couplings add up to: Co1 0.00, Co2 +11.3 meV. In such a sum each counts as positive where it favours this order. In the model, parallel spins lie 13 meV per spin above this order, with the structure held.", "Cooled in UppASD, the model ends in a spiral or canted state, 1.4 meV per spin below this order. That gain is 26.8% of the cooled state's energy. In that state the Co1–Co2 pairs at 3.88 Å that are parallel in this order have a mean cosine of −0.43, and the Co1–Co2 pairs at 3.88 Å that are opposed in this order have a mean cosine of −0.43.", "In a classical Monte Carlo (UppASD) the cooled state orders at 4.2 K, against 44 K in mean field. Since that state isn't the collinear order that was calculated, neither of its temperatures is given as a value. In one direction its order has next to no stiffness, since its layers or chains are hardly coupled or since couplings cancel, and a lone layer or chain of such spins never quite orders. So the Monte Carlo's figure is only an estimate: the temperature at which the order spreads across the finite sample that was simulated, or across one of its layers. Whether and where the real crystal orders would depend on its anisotropy and on quantum fluctuations, which are left out. In a ferrimagnet the Curie–Weiss temperature describes only the susceptibility far above the transition, and says little about the transition itself.", "The remaining notes are on the crystal's structure and ground state.", "The crystal's relaxation moved far from the starting structure.", "The crystal's relaxation began in space group R-3m with 18 atoms in the primitive cell, and didn't keep that symmetry.", "The magnetic order is undecided, since the lowest states are too close to rank with confidence."]}, "run_times": {"this_property": ["r²SCAN+U single point, 21 runs (spin-polarised): from 76 s (18 atoms, 60 k-points) to 20 min (36 atoms, 36 k-points) on 16 vCPUs, summing to 2.1 h.", "UppASD, classical Heisenberg Monte Carlo temperature scan with the model's ground state (3 spins and 14 couplings per cell, supercells of some thousands of spins): 52 s on 16 vCPUs (AMD EPYC).", "Together these used 34 vCPU-hours."]}}